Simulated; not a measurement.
{"title": "Diffusion of Zn through HfB₂, by Hf vacancies", "series": ["Guests in HfB₂, on the Hf site", "Zn in conducting borides, oxides and phosphides, on a metal's site"], "method": "Plane-wave PAW DFT in our DFT code, in a neutral periodic cell of the ideal crystal, of fixed size, at 0 K, with no zero-point energy or spin–orbit coupling. The learned potential PET-OMat-S 1.0 proposed starting structures, and gives none of the values. r²SCAN relaxed them with quicker settings: a 2×2×2 k-mesh, a smearing of 0.2 eV, coarser grids, larger cores for a host's late metals, and plane waves that fade out around 390 eV. r²SCAN's energies are single points at those structures, on a 5×5×5 mesh (interpolated from a coarser one) with that cutoff at 390 eV and a search for lower electronic and magnetic states, and are extrapolated from a smearing of 0.1 eV to none. PBEsol, RPBE and optB86b-vdW gave single points on the coarse mesh, with spin only where r²SCAN has moments and with those structures stretched to each one's own lattice, and take r²SCAN's correction for the mesh.", "search": "The potential found 15 forms and tried 104 paths between them. r²SCAN then made 23 relaxations, screened the saddles that could matter by single points, and made 14 climbing-image elastic bands, from bent starts. No saddle's vibrations were calculated. The search allows one vacancy, within 5.7 Å of the guest, and at most one host atom on a wrong site, so it leaves out clusters of vacancies. This is diffusion through the perfect lattice, while in a real film grain boundaries are often much faster.", "definitions": "The migration barrier is the highest saddle of the lowest path found on which the guest can travel without end, over the defect's lowest form. The pair has to travel as a whole, so the vacancy must also get round the guest, or leave it and come back. A binding energy is positive where the two attract. The activation energies are the highest saddle over the lone guest on its site, with and without the cost of making the vacancy, and hold at low temperature while few guests are paired. But where a vacancy costs less than the binding energy, most guests on these sites are paired in equilibrium, so the one with equilibrium vacancies counts from the pair, and equals the migration barrier. Clusters aren't allowed for. A guest that prefers another sort of site has to pay that difference too. A removed host atom goes to a reservoir at either of two limits. Each is where the host meets that pure element (hexagonal close-packed Hf; α-rhombohedral B) or, if that comes first, where the other element's vacancies cost nothing. Each method has its own limits, which are named as in r²SCAN. These are outer bounds, which ignore antisites, the host's other compounds and any that the guest would form. A relaxation volume is by how much the defect would swell the crystal at a fixed shape (which the bulk modulus also assumes), and directions are on the conventional cell's three axes.", "known_errors": "Against measurements, the main method's activation energies with equilibrium vacancies, taken at a pure element's chemical potential or midway between the two and not at these records' narrower limits, were 51% off on average (2.25 eV, and at worst 101% too high, for Mo in MoSi₂) for 10 cases in TiC, ZrC, NbC, NiAl, MoSi₂, TiSi₂, CoSi₂ and TiN, and 9 were too high. That misses our mark for the values. The other functionals erred alike. The cell's size and the search's limits explain a part. The rest, which wasn't tested, is probably that real samples are off stoichiometry, and diffuse by clusters of defects or along boundaries. So diffusion in a real film may be many decades faster. The barrier wasn't checked apart from the other terms. In tests, a final mesh 1.6 times as dense moved 9 barriers by 0.01 eV on average (0.4% of their size, and 0.03 eV at most), and 21 vacancies' formation energies by 0.03 eV on average (1.4% of their size, and 0.13 eV at most). Cells of twice the size moved 14 barriers by 0.09 eV on average (3.0% of their size, and 0.39 eV at most), and 12 vacancies' formation energies by 0.07 eV on average (2.3% of their size, and 0.29 eV at most). VASP in our DFT code's place moved 7 barriers by 0.01 eV on average (0.3% of their size, and 0.02 eV at most), and 4 vacancies' formation energies by 0.01 eV on average (0.3% of their size, and 0.02 eV at most). The search can miss a lower path or form. Of 53 routes that a test searched again, twice as hard and with other potentials, 4 ended with a saddle or a resting form over 0.1 eV lower, and 2 with one that much higher, by up to 23% of the barrier. Binding energies are less sure in proportion. The denser mesh moved 7 of them by 0.03 eV on average (9% of their size, and 0.06 eV at most), and the larger cells moved 10 by 0.04 eV (10%, and 0.14 eV at most).", "doubts": ["Some of these results are doubtful; see the notes after them."], "host": {"name": "HfB₂", "structure": "AlB₂ type", "space_group": "P6/mmm (191)", "r²SCAN lattice constants, Å": [3.137, 3.137, 3.479], "r²SCAN bulk modulus, GPa": 258, "supercell": "192 sites, at least 12.55 Å from their images", "formation energy, eV per atom": {"r²SCAN": -1.07, "PBEsol": -1.08, "RPBE": -0.98, "optB86b-vdW": -1.04}, "r²SCAN mean Bader charges, e": {"Hf": 1.7, "B": -0.85}, "r²SCAN chemical potentials, in eV from the pure elements'": {"Hf-rich": {"Hf": 0.0, "B": -1.6}, "B-rich": {"Hf": -3.21, "B": 0.0}}}, "values": {"migration barrier, eV": {"r²SCAN": 4.92, "PBEsol": 4.99, "RPBE": 4.71, "optB86b-vdW": 4.83}, "vacancy's formation energy, eV": {"against pure Hf": {"r²SCAN": 4.62, "PBEsol": 5.1, "RPBE": 4.33, "optB86b-vdW": 4.76}, "Hf-rich": {"r²SCAN": 4.62, "PBEsol": 5.1, "RPBE": 4.33, "optB86b-vdW": 4.76}, "B-rich": {"r²SCAN": 1.41, "PBEsol": 1.86, "RPBE": 1.39, "optB86b-vdW": 1.63}}, "activation energy with equilibrium vacancies, eV": {"Hf-rich": {"r²SCAN": 9.72, "PBEsol": 10.33, "RPBE": 9.22, "optB86b-vdW": 9.78}, "B-rich": {"r²SCAN": 6.51, "PBEsol": 7.09, "RPBE": 6.29, "optB86b-vdW": 6.65}}, "binding energy of the lowest pair, eV": {"r²SCAN": -0.18, "PBEsol": -0.23, "RPBE": -0.18, "optB86b-vdW": -0.19}, "activation energy at a fixed concentration of vacancies, eV": {"r²SCAN": 5.1, "PBEsol": 5.23, "RPBE": 4.89, "optB86b-vdW": 5.02}, "r²SCAN binding energy of a pair 5.43 Å apart, partly with the quicker settings, eV": -0.37, "the path's highest hop that moves the guest": {"in which": "the guest moves 1.47 Å", "its top over the lowest pair, eV": {"r²SCAN": 0.02, "PBEsol": 0.08, "RPBE": 0.05, "optB86b-vdW": 0.05}}, "directions": "That barrier is for travel within the (0 0 1) plane or any equivalent. A vacancy that goes further than 5.7 Å from the guest wasn't tried, and might open more directions at that barrier.", "migration barrier in all three dimensions (an upper bound), eV": {"r²SCAN": 9.03, "PBEsol": 9.06, "RPBE": 8.5, "optB86b-vdW": 8.86}, "agreement": "r²SCAN, PBEsol, RPBE and optB86b-vdW put the migration barrier from 4.71 to 4.99 eV, a spread of 6% of r²SCAN's value."}, "rates": {"about": "Each is log₁₀ of a rate in s⁻¹, as ν exp(−E/kT) with that functional's energy. ν is 3.7 THz, the frequency in a sine-shaped well of the limiting hop's r²SCAN height, length and mass. That leaves out the entropy and the number of equivalent hops, which can add two or more decades, and an error of 0.1 eV is 0.75 decades at 400 °C.", "one pair's passages over the highest saddle": {"100 °C": {"r²SCAN": -53.8, "PBEsol": -54.9, "RPBE": -51.1, "optB86b-vdW": -52.7}, "400 °C": {"r²SCAN": -24.2, "PBEsol": -24.8, "RPBE": -22.7, "optB86b-vdW": -23.6}, "800 °C": {"r²SCAN": -10.5, "PBEsol": -10.9, "RPBE": -9.6, "optB86b-vdW": -10.1}}}, "the lowest form, in r²SCAN": {"form": "The guest lies off the sites, 0.83 Å from the nearest. Empty sites: Hf (0.8 Å from the guest), Hf (2.3 Å from the guest).", "guest's nearest atoms' distances, Å": {"B": [2.14, 2.14, 2.14, 2.14, 2.63, 2.63, 2.63, 2.63]}, "guest's Bader charge, e": 0.67, "guest's Bader volume, Å³": 11.2, "guest's moment, μB": 0.0, "relaxation volume, Å³": -2.5, "atoms around the guest (x y z from it, Å)": "B 0.41 -1.10 -1.78; B 0.41 -1.10 1.78; B -1.16 -0.20 -1.78; B -1.16 -0.20 1.78; B 1.96 -0.17 -1.74; B 1.96 -0.17 1.74; B -1.14 1.61 -1.74; B -1.14 1.61 1.74; Hf 1.95 -1.99 0.00; Hf -2.71 0.70 0.00; B 0.42 2.51 -1.73; B 0.42 2.51 1.73; B 1.96 1.62 -1.74; B 1.96 1.62 1.74; B 0.39 -2.88 -1.73; B 0.39 -2.88 1.73; B -2.70 -1.10 -1.73; B -2.70 -1.10 1.73"}, "the highest saddle, in r²SCAN": {"on a hop in which": "an atom of Hf moves 3.08 Å", "that atom's nearest atoms' distances, Å": {"B": [2.14, 2.14, 2.38, 2.38, 2.62, 2.62, 2.62, 2.62], "Zn": [2.66]}, "guest's nearest atoms' distances, Å": {"B": [2.23, 2.23, 2.38, 2.39, 2.39, 2.39, 2.74, 2.74, 2.74, 2.74], "Hf": [2.66, 2.73, 2.73]}, "guest's Bader charge, e": 0.51, "guest's Bader volume, Å³": 10.3, "guest's moment, μB": 0.0, "relaxation volume, Å³": 1.8, "atoms around the guest (x y z from it, Å)": "B 1.15 0.66 1.79; B 1.15 0.66 -1.79; B -0.43 1.53 1.77; B 1.11 -1.14 1.77; B -0.43 1.53 -1.78; B 1.11 -1.14 -1.78; Hf -2.30 -1.33 0.00; Hf 1.15 2.48 0.00; Hf 2.72 -0.25 0.00; B -2.01 0.58 1.77; B -0.51 -2.03 1.77; B -2.01 0.58 -1.77; B -0.51 -2.03 -1.77; Hf -2.00 2.32 0.00; Hf 1.02 -2.89 0.00; B -2.02 -1.16 2.11; B -2.02 -1.16 -2.12"}, "path": {"about": "Energies here are r²SCAN's with the quicker settings, over form A, which is the lowest with the final ones. These hops can be repeated without end, and each round advances the guest by 1.57 Å along [1 0 0] on average.", "forms": {"A": {"energy, eV": 0.0, "form": "The guest lies off the sites, 0.83 Å from the nearest. Empty sites: Hf (0.8 Å from the guest), Hf (2.3 Å from the guest)."}}, "hops": [{"from": "A", "to": "A", "in which": "an atom of Hf moves 3.08 Å", "top, eV": 4.92}, {"from": "A", "to": "A", "in which": "the guest moves 1.47 Å", "top, eV": 0.03}]}, "notes_on_the_results": {"doubts": ["In r²SCAN the guest and a vacancy on the Hf sites still repel by 0.37 eV when 5.43 Å apart. If that comes from the cell's size, that site's solution, binding and activation energies are off by up to as much.", "A host atom's hop limits the path, and atoms can take wrong sites well under its top. Cycles with two host atoms on wrong sites weren't tried, so the barrier is an upper bound."]}, "run_times": ["r²SCAN relaxation of the perfect supercell, in our DFT code (192 atoms): 156 s on 16 vCPUs (AMD EPYC).", "r²SCAN single points at the full cutoff, on the fine mesh with a search for lower electronic states, and on the coarse mesh, in our DFT code, 2 runs (191 to 192 atoms): 618 to 820 s each on 32 vCPUs (AMD EPYC, Intel Xeon).", "single points in PBEsol, RPBE, optB86b-vdW, in our DFT code, 2 runs (191 to 192 atoms): 311 to 330 s each on 8 vCPUs (AMD EPYC).", "relaxations of a reference crystal or molecule in each functional, in our DFT code, 8 runs (2 to 36 atoms): 5 to 49 s each on 8 vCPUs (AMD EPYC).", "a search for forms and paths with the learned potential PET-OMat-S 1.0, which only proposes structures (191 atoms): 1,580 s on 8 vCPUs (Intel Xeon).", "a stretch of the search for the lowest path, which is many r²SCAN relaxations and elastic bands, in our DFT code (191 atoms): 750 s on one H100.", "r²SCAN single points at the full cutoff, on the fine mesh with a search for lower electronic states, and on the coarse mesh, in our DFT code, 5 runs (191 to 192 atoms): 40 to 58 s each on one H100.", "single points in PBEsol, RPBE, optB86b-vdW, in our DFT code, 2 runs (191 to 192 atoms): 12 to 29 s each on one H100.", "a search for single sites' forms with the learned potential PET-OMat-S 1.0, which only proposes structures, 2 runs (191 to 192 atoms): 155 to 1,089 s each on 4 vCPUs (AMD EPYC).", "r²SCAN relaxations of one site, in our DFT code, 2 runs (191 to 192 atoms): 166 to 306 s each on 8 vCPUs (AMD EPYC, AMD EPYC 9755)."]}